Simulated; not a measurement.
{"series": "Loss of AsH3 from Ga(AsH3)Z3 as a neutral molecule, in the gas", "what_changes": "the ligand Z, which stays", "about": "These values are gathered from the members' own records, and the series may have further members that aren't given here. A pair of members is compared in the methods that have both. The methods disagree on it if two put it in opposite orders, each by more than any stated margin, and it's otherwise too close to tell if one is within that margin. Signs are counted likewise. A percentage is null where the mean size is within the margin. Agreement between methods doesn't show that they're right.", "quantities": [{"quantity": "the reaction's enthalpy at 298 K, in kJ/mol", "methods_and_checks": ["Single points, in Gaussian bases, on PBE0-D3(BJ) structures, with shared vibrational and spin–orbit terms. CCSD(T) is in a triple-zeta basis, with MP2's correction to quadruple zeta. A member may never have been made. The check that follows covers only the members that are marked as within it. On 25 measured binding enthalpies of neutral ligands (mostly CO on transition metals, and amines and ethers on group 13), ωB97M-V is off by a mean of 13 kJ/mol (12%), and misses the marks that were set beforehand."], "members": [{"member": "GaH3(AsH3) (Z = H)", "note": "It's within the check.", "ωB97M-V": 34.3, "PBE0-D3(BJ)": 43.3, "r²SCAN-D4": 43.2, "ωB97M(2)": 38.4, "CCSD(T)": 37.2}, {"member": "GaMe3(AsH3) (Z = Me)", "note": "It's within the check.", "ωB97M-V": 20.2, "PBE0-D3(BJ)": 25.0, "r²SCAN-D4": 22.9, "ωB97M(2)": 22.7, "CCSD(T)": 22.9}, {"member": "GaEt3(AsH3) (Z = Et)", "note": "It's within the check.", "ωB97M-V": 26.3, "PBE0-D3(BJ)": 30.3, "r²SCAN-D4": 27.0, "ωB97M(2)": 28.1, "CCSD(T)": 28.6}, {"member": "GaF3(AsH3) (Z = F)", "note": "It's within the check.", "ωB97M-V": 67.3, "PBE0-D3(BJ)": 72.4, "r²SCAN-D4": 73.1, "ωB97M(2)": 70.3, "CCSD(T)": 68.6}, {"member": "GaCl3(AsH3) (Z = Cl)", "note": "It's within the check.", "ωB97M-V": 48.9, "PBE0-D3(BJ)": 56.3, "r²SCAN-D4": 52.4, "ωB97M(2)": 52.5, "CCSD(T)": 49.6}, {"member": "GaBr3(AsH3) (Z = Br)", "note": "It's within the check.", "ωB97M-V": 44.6, "PBE0-D3(BJ)": 52.6, "r²SCAN-D4": 46.9, "ωB97M(2)": 48.9, "CCSD(T)": 46.5}], "agreement": {"margin": 4.0, "all methods": {"on_each_member's_sign": {"agree": 6, "disagree": 0}, "on_each_pair's_order": {"agree": 13, "disagree": 0, "too_close_to_tell": 2}}, "PBE0-D3(BJ) against ωB97M-V": {"on_each_member's_sign": {"agree": 6, "disagree": 0}, "on_each_pair's_order": {"agree": 14, "disagree": 0, "too_close_to_tell": 1}, "mean_difference": 6.38, "mean_absolute_difference_as_percent_of_the_mean_size": 15.9, "mean_absolute_difference_in_changes_between_members_as_percent_of_their_mean_size": 11.8}, "r²SCAN-D4 against ωB97M-V": {"on_each_member's_sign": {"agree": 6, "disagree": 0}, "on_each_pair's_order": {"agree": 14, "disagree": 0, "too_close_to_tell": 1}, "mean_difference": 3.98, "mean_absolute_difference_as_percent_of_the_mean_size": 9.9, "mean_absolute_difference_in_changes_between_members_as_percent_of_their_mean_size": 16.7}, "ωB97M(2) against ωB97M-V": {"on_each_member's_sign": {"agree": 6, "disagree": 0}, "on_each_pair's_order": {"agree": 14, "disagree": 0, "too_close_to_tell": 1}, "mean_difference": 3.22, "mean_absolute_difference_as_percent_of_the_mean_size": 8.0, "mean_absolute_difference_in_changes_between_members_as_percent_of_their_mean_size": 5.7}, "CCSD(T) against ωB97M-V": {"on_each_member's_sign": {"agree": 6, "disagree": 0}, "on_each_pair's_order": {"agree": 14, "disagree": 0, "too_close_to_tell": 1}, "mean_difference": 1.97, "mean_absolute_difference_as_percent_of_the_mean_size": 4.9, "mean_absolute_difference_in_changes_between_members_as_percent_of_their_mean_size": 5.0}}}, {"quantity": "the length of the bond that breaks, in Å", "methods_and_checks": ["Relaxed in PBE0-D3(BJ), in the DFT code. On 33 measured gas-phase bond lengths, PBE0-D3(BJ) is off by a mean of 0.009 Å (0.5%), and passes the marks that were set beforehand."], "members": [{"member": "GaH3(AsH3) (Z = H)", "PBE0-D3(BJ)": 2.649}, {"member": "GaMe3(AsH3) (Z = Me)", "PBE0-D3(BJ)": 2.795}, {"member": "GaEt3(AsH3) (Z = Et)", "PBE0-D3(BJ)": 2.793}, {"member": "GaF3(AsH3) (Z = F)", "PBE0-D3(BJ)": 2.57}, {"member": "GaCl3(AsH3) (Z = Cl)", "PBE0-D3(BJ)": 2.589}, {"member": "GaBr3(AsH3) (Z = Br)", "PBE0-D3(BJ)": 2.591}]}]}